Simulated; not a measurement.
{"formula": "C28H28P6", "space_group": "P-1", "property": "spin–orbit splittings at the band edges", "method": {"name": "r²SCAN with spin–orbit coupling", "program": "dft", "known_error": "In our tests on 11 semiconductors with no atom heavier than tellurium, r²SCAN's split-off energies were typically 5% under the measured ones (in Carrier and Wei, arXiv:cond-mat/0403409), while its gaps are usually too narrow, and its spin splittings have had only one test against measurement (Sakano et al., arXiv:1205.3005)."}, "notes": ["The bands, and so the gap, were made self-consistent with spin–orbit coupling, with no atom moved.", "The crystal has an inversion, which with time reversal keeps every level twofold, so no band's spins are split.", "Coordinates of k are in the reciprocal axes of the conventional cell.", "The remaining notes are on the crystal's structure and ground state.", "In a crystal of molecules, the gap in r²SCAN+rVV10 was typically 35 to 45% narrower than by G₀W₀ in our tests."], "structure": {"cell": {"a": 7.84, "b": 9.343, "c": 9.648, "alpha": 97.13, "beta": 102.44, "gamma": 105.36}, "sites": [["C", "2i", 0.0101, 0.2458, 0.3705], ["C", "2i", 0.0393, 0.7209, 0.2499], ["C", "2i", 0.0526, 0.432, 0.8097], ["C", "2i", 0.0639, 0.1785, 0.7402], ["C", "2i", 0.0545, 0.8495, 0.926], ["C", "2i", 0.1239, 0.1989, 0.1612], ["C", "2i", 0.1553, 0.2459, 0.3095], ["C", "2i", 0.1697, 0.8012, 0.7166], ["C", "2i", 0.2001, 0.8496, 0.8654], ["C", "2i", 0.2428, 0.4825, 0.8559], ["C", "2i", 0.2539, 0.2297, 0.7869], ["C", "2i", 0.2926, 0.622, 0.5152], ["C", "2i", 0.3441, 0.3819, 0.8443], ["C", "2i", 0.3597, 0.6427, 0.3801], ["H", "2i", 0.0041, 0.9406, 0.3051], ["H", "2i", 0.0227, 0.487, 0.179], ["H", "2i", 0.0374, 0.2805, 0.4867], ["H", "2i", 0.0807, 0.8877, 0.0411], ["H", "2i", 0.1433, 0.5785, 0.4868], ["H", "2i", 0.2378, 0.198, 0.1145], ["H", "2i", 0.294, 0.2807, 0.3781], ["H", "2i", 0.3116, 0.6015, 0.9007], ["H", "2i", 0.3122, 0.5364, 0.3012], ["H", "2i", 0.3316, 0.1503, 0.7777], ["H", "2i", 0.3389, 0.8867, 0.9346], ["H", "2i", 0.3453, 0.5397, 0.5686], ["H", "2i", 0.4923, 0.4219, 0.8799], ["H", "2i", 0.5095, 0.6787, 0.4047], ["P", "2i", 0.2897, 0.7913, 0.2923], ["P", "2i", 0.35, 0.9591, 0.4926], ["P", "2i", 0.3719, 0.8035, 0.6494]], "relaxed_in": "r²SCAN+rVV10", "starting_structure": "a measured one from the Crystallography Open Database"}, "values": {"r²SCAN_gap_without_the_coupling_eV": 3.17, "r²SCAN_gap_with_the_coupling_eV": 3.17, "valence_top_at": "zone-boundary point k = (0, 0.5, 0)", "conduction_bottom_at": "zone-boundary point k = (0.5, 0, −0.5)", "valence_spin_splitting_meV": 0, "valence_spin_splitting_coefficient_α_eV_Å": 0, "conduction_spin_splitting_meV": 0, "conduction_spin_splitting_coefficient_α_eV_Å": 0}, "ground_state": {"method": "r²SCAN+rVV10", "program": "dft", "energy_above_hull_meV_per_atom": 142, "magnetic_order": "none"}, "notes_on_the_results": {"notes": ["Without the coupling, the valence edge at the zone-boundary point k = (0, 0.5, 0) has three levels within 219 meV. With it, the second pair of levels there lies 151 meV lower than the first, and the third 219 meV lower. The closest fit to one threefold level has a split-off energy of 4.9 meV. That doesn't count as a value, since unrelated levels can fit so small an energy by chance.", "Without the coupling, the conduction edge isn't a threefold level that lies clear of the other bands, so it gets no split-off energy."]}, "run_times": {"this_property": ["r²SCAN single point, 2 runs (62 atoms): 5 s (18 k-points) and 12 s (60 k-points) on 16 vCPUs (AMD EPYC).", "r²SCAN single point with band energies, 3 runs (62 atoms, 18 k-points): from 9 s (bands at 30 k-points) to 24 s (bands at 78 k-points) on 16 vCPUs (AMD EPYC), summing to 43 s.", "r²SCAN+SOC single point with band energies (62 atoms, 18 k-points, with a search for the band edges over many further k-points): 17 s on 16 vCPUs (AMD EPYC).", "Together these used 21 vCPU-minutes."]}}